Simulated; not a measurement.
{"series": "Ions by the loss of Cl from MCl2(CO)4, in the gas", "what_changes": "the central atom, M", "about": "These values are gathered from the members' own records, and the series may have further members that aren't given here. A pair of members is compared in the methods that have both. The methods disagree on it if two put it in opposite orders, each by more than any stated margin, and it's otherwise too close to tell if one is within that margin. Signs are counted likewise. A percentage is null where the mean size is within the margin. Agreement between methods doesn't show that they're right.", "quantities": [{"quantity": "the threshold at 0 K of dissociative attachment, with the electron on what is lost, in eV", "methods_and_checks": ["A threshold is the least energy that an electron has to bring for the parts at rest, with no barrier or resonance calculated, and a negative one means that the step gives out energy. Single points in PySCF, in a triple-zeta basis with diffuse functions (quadruple zeta for CCSD(T)), on ωB97X-D3(BJ) structures, with a shared spin–orbit shift and, unless the value is vertical, zero-point energy. A member may never have been made. Each ion has the lowest form that any start reached. Other isomers weren't searched for, and may lie lower. Thresholds of attachment aren't checked against measurements."], "members": [{"member": "e⁻ + FeCl2(CO)4 → FeCl(CO)4 + Cl⁻", "ωB97M-V": -0.83, "PBE0-D3(BJ)": -1.12, "r²SCAN-D4": -1.24, "B2GP-PLYP-D3(BJ)": -1.82}, {"member": "e⁻ + RuCl2(CO)4 → RuCl(CO)4 + Cl⁻", "ωB97M-V": -0.39, "PBE0-D3(BJ)": -0.48, "r²SCAN-D4": -0.51, "B2GP-PLYP-D3(BJ)": -0.45}], "agreement": {"margin": 0.05, "all methods": {"on_each_member's_sign": {"agree": 2, "disagree": 0}, "on_each_pair's_order": {"agree": 1, "disagree": 0}}, "PBE0-D3(BJ) against ωB97M-V": {"on_each_member's_sign": {"agree": 2, "disagree": 0}, "on_each_pair's_order": {"agree": 1, "disagree": 0}, "mean_difference": -0.19, "mean_absolute_difference_as_percent_of_the_mean_size": 31.1, "mean_absolute_difference_in_changes_between_members_as_percent_of_their_mean_size": 45.5}, "r²SCAN-D4 against ωB97M-V": {"on_each_member's_sign": {"agree": 2, "disagree": 0}, "on_each_pair's_order": {"agree": 1, "disagree": 0}, "mean_difference": -0.265, "mean_absolute_difference_as_percent_of_the_mean_size": 43.4, "mean_absolute_difference_in_changes_between_members_as_percent_of_their_mean_size": 65.9}, "B2GP-PLYP-D3(BJ) against ωB97M-V": {"on_each_member's_sign": {"agree": 2, "disagree": 0}, "on_each_pair's_order": {"agree": 1, "disagree": 0}, "mean_difference": -0.525, "mean_absolute_difference_as_percent_of_the_mean_size": 86.1, "mean_absolute_difference_in_changes_between_members_as_percent_of_their_mean_size": 211.4}}}, {"quantity": "the threshold at 0 K of dissociative ionisation, in eV", "methods_and_checks": ["A threshold is the least energy that an electron has to bring for the parts at rest, with no barrier or resonance calculated, and a negative one means that the step gives out energy. Single points in PySCF, in a triple-zeta basis with diffuse functions (quadruple zeta for CCSD(T)), on ωB97X-D3(BJ) structures, with a shared spin–orbit shift and, unless the value is vertical, zero-point energy. A member may never have been made. Each ion has the lowest form that any start reached. Other isomers weren't searched for, and may lie lower. The check that follows covers only the members that are marked as within it. On 16 measured thresholds of dissociative ionisation (of halomethanes, three hydrides and three carbonyls), ωB97M-V is off by a mean of 0.25 eV (2.1%), which passes the limit of 3% that was set beforehand, as do its trends."], "members": [{"member": "e⁻ + FeCl2(CO)4 → FeCl(CO)4⁺ + Cl + 2 e⁻", "note": "The quintet of FeCl(CO)4⁺ lies too close to its singlet to be sure of its spin.", "ωB97M-V": 10.68, "PBE0-D3(BJ)": 10.63, "r²SCAN-D4": 10.73, "B2GP-PLYP-D3(BJ)": 10.63}, {"member": "e⁻ + RuCl2(CO)4 → RuCl(CO)4⁺ + Cl + 2 e⁻", "ωB97M-V": 10.72, "PBE0-D3(BJ)": 10.69, "r²SCAN-D4": 10.81, "B2GP-PLYP-D3(BJ)": 10.73}], "agreement": {"margin": 0.05, "all methods": {"on_each_member's_sign": {"agree": 2, "disagree": 0}, "on_each_pair's_order": {"agree": 0, "disagree": 0, "too_close_to_tell": 1}}, "PBE0-D3(BJ) against ωB97M-V": {"on_each_member's_sign": {"agree": 2, "disagree": 0}, "on_each_pair's_order": {"agree": 0, "disagree": 0, "too_close_to_tell": 1}, "mean_difference": -0.04, "mean_absolute_difference_as_percent_of_the_mean_size": 0.4, "mean_absolute_difference_in_changes_between_members_as_percent_of_their_mean_size": null}, "r²SCAN-D4 against ωB97M-V": {"on_each_member's_sign": {"agree": 2, "disagree": 0}, "on_each_pair's_order": {"agree": 0, "disagree": 0, "too_close_to_tell": 1}, "mean_difference": 0.07, "mean_absolute_difference_as_percent_of_the_mean_size": 0.7, "mean_absolute_difference_in_changes_between_members_as_percent_of_their_mean_size": null}, "B2GP-PLYP-D3(BJ) against ωB97M-V": {"on_each_member's_sign": {"agree": 2, "disagree": 0}, "on_each_pair's_order": {"agree": 0, "disagree": 0, "too_close_to_tell": 1}, "mean_difference": -0.02, "mean_absolute_difference_as_percent_of_the_mean_size": 0.3, "mean_absolute_difference_in_changes_between_members_as_percent_of_their_mean_size": null}}}, {"quantity": "the threshold at 0 K of dissociative attachment, with the electron on what remains, in eV", "methods_and_checks": ["A threshold is the least energy that an electron has to bring for the parts at rest, with no barrier or resonance calculated, and a negative one means that the step gives out energy. Single points in PySCF, in a triple-zeta basis with diffuse functions (quadruple zeta for CCSD(T)), on ωB97X-D3(BJ) structures, with a shared spin–orbit shift and, unless the value is vertical, zero-point energy. A member may never have been made. Each ion has the lowest form that any start reached. Other isomers weren't searched for, and may lie lower. Thresholds of attachment aren't checked against measurements."], "members": [{"member": "e⁻ + FeCl2(CO)4 → FeCl(CO)4⁻ + Cl", "note": "ωB97M-V lies 0.57 eV outside the other functionals' range for this value, so the main value is unsure. In smaller compounds of transition metals where it did so, CCSD(T) usually lay towards the others. The double hybrid lies 1.63 eV outside the other functionals' range for this value. Either side may be wrong, as where one determinant describes a species badly.", "ωB97M-V": 0.49, "PBE0-D3(BJ)": -0.08, "r²SCAN-D4": -0.51, "B2GP-PLYP-D3(BJ)": -2.14}, {"member": "e⁻ + RuCl2(CO)4 → RuCl(CO)4⁻ + Cl", "ωB97M-V": 0.56, "PBE0-D3(BJ)": 0.27, "r²SCAN-D4": 0.18, "B2GP-PLYP-D3(BJ)": 0.01}], "agreement": {"margin": 0.05, "all methods": {"on_each_member's_sign": {"agree": 0, "disagree": 1, "too_close_to_tell": 1}, "on_each_pair's_order": {"agree": 1, "disagree": 0}}, "PBE0-D3(BJ) against ωB97M-V": {"on_each_member's_sign": {"agree": 1, "disagree": 1}, "on_each_pair's_order": {"agree": 1, "disagree": 0}, "mean_difference": -0.43, "mean_absolute_difference_as_percent_of_the_mean_size": 81.9, "mean_absolute_difference_in_changes_between_members_as_percent_of_their_mean_size": 400.0}, "r²SCAN-D4 against ωB97M-V": {"on_each_member's_sign": {"agree": 1, "disagree": 1}, "on_each_pair's_order": {"agree": 1, "disagree": 0}, "mean_difference": -0.69, "mean_absolute_difference_as_percent_of_the_mean_size": 131.4, "mean_absolute_difference_in_changes_between_members_as_percent_of_their_mean_size": 885.7}, "B2GP-PLYP-D3(BJ) against ωB97M-V": {"on_each_member's_sign": {"agree": 0, "disagree": 1, "too_close_to_tell": 1}, "on_each_pair's_order": {"agree": 1, "disagree": 0}, "mean_difference": -1.59, "mean_absolute_difference_as_percent_of_the_mean_size": 302.9, "mean_absolute_difference_in_changes_between_members_as_percent_of_their_mean_size": 2971.4}}}]}